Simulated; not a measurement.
{"formula": "ZrSe2Br2", "space_group": "C2/m", "property": "band gap", "method": {"name": "HSE06, without phonons or spin–orbit coupling, but for the values that name the coupling", "program": "dft", "known_error": "In our tests on 150 semiconductors to which it gave 1 to 4 eV, HSE06 missed the measured gap by 0.3 eV on average, and was up to about 1 eV too narrow in ionic ones."}, "notes": ["HSE06's band edges were sought on its k-mesh, at points where the ground state's bands lie at or near their edges, and where its own levels pointed to a narrower gap. So a place that symmetry doesn't fix is usually taken from those bands, and is only rough.", "Coordinates of k are in the reciprocal axes of the conventional cell."], "values": {"band_gap_eV": 1.92, "gap_type": "indirect, but nearly direct", "valence_top_at": "near k = (0.38, 0, −0.41)", "conduction_bottom_at": "near k = (0.52, 0.01, −0.56)", "least_direct_gap_eV": 1.94, "least_direct_gap_at": "near k = (0.52, 0.01, −0.56)", "band_gap_with_spin_orbit_eV": 1.89}, "structure": {"cell": {"a": 6.765, "b": 12.475, "c": 7.015, "beta": 111.69}, "sites": [["Zr", "4g", 0, 0.1412, 0], ["Se", "4i", 0.1367, 0, 0.329], ["Se", "4i", 0.3339, 0, 0.1184], ["Br", "8j", 0.2279, 0.2114, 0.7569]], "relaxed_in": "r²SCAN+rVV10", "starting_structure": "a calculated one, made by putting other elements into a structure from the Materials Project or the Crystallography Open Database and relaxing it with the learned potential PET-OMat"}, "ground_state": {"method": "r²SCAN+rVV10", "program": "dft", "energy_above_hull_meV_per_atom": 0, "band_gap_eV": 1.35, "magnetic_order": "none"}, "notes_on_the_results": {"notes": ["At their nearest, the two edges' k-points lie 0.16 Å⁻¹ apart.", "The gap with spin–orbit coupling is HSE06's, less the 0.03 eV that the coupling takes from the gap in r²SCAN on this structure."]}, "run_times": {"this_property": ["HSE06 single point with band energies (10 atoms, 4×4×4 k-mesh, bands at 3 k-points): 38 s on 16 vCPUs (Intel Xeon).", "r²SCAN single point, 2 runs (10 atoms): 8 s (36 k-points) and 15 s (180 k-points) on 4 vCPUs (AMD EPYC).", "r²SCAN single point with band energies, 3 runs (10 atoms, 36 k-points): from 11 s (bands at 28 k-points) to 18 s (bands at 70 k-points) on 4 vCPUs (AMD EPYC), summing to 41 s.", "r²SCAN+SOC single point with band energies (10 atoms, 36 k-points, with a search for the band edges over many further k-points): 15 s on 16 vCPUs (AMD EPYC).", "Together these used 18 vCPU-minutes.", "Of these, the runs added for a study of the band edges with spin–orbit coupling (methods run: r²SCAN, r²SCAN+SOC) used 8.3 vCPU-minutes.", "A calculation may also rest on runs that weren't added for it."]}}